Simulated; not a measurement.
{"formula": "Sr2BiMnS5", "space_group": "Cmc2_1", "property": "magnetic ground state among collinear orders", "method": {"name": "r²SCAN", "program": "dft", "known_error": "On insulators without a U in our tests, it told rightly whether a magnet has a net moment or is an antiferromagnet in 124 of 135, missed measured ordered moments by 0.4 μB on average, and gave an order to 9 of 22 that really have none. Its competing phases and elements may have used one too. Put on one zero, their energies agreed within 0.13 meV per atom in nine of ten, but about one magnetic run in fifty ended in another state."}, "notes": ["The moments are spins alone, and a site's is that within a sphere whose radius is about 0.4 of its atom's shortest bond.", "A label such as S5 counts that element's sites, in the structure's order.", "The values with spin–orbit coupling rest on a further run, with no atom moved and the spins started along c. All the others leave it out.", "Without spin–orbit coupling, the gap in r²SCAN of a compound of Pb, Bi or Po can be far wider than the real one, as it is in PbTe and Bi₂Te₃."], "caution": "Some of these results are doubtful; see the notes after them.", "structure": {"cell": {"a": 4.078, "b": 17.623, "c": 12.316}, "sites": [["Sr", "4a", 0, 0.1162, 0], ["Sr", "4a", 0, 0.1253, 0.3491], ["Bi", "4a", 0, 0.1978, 0.6526], ["Mn", "4a", 0, 0.4538, 0.2583], ["S", "4a", 0, 0.0152, 0.6784], ["S", "4a", 0, 0.2942, 1.0001], ["S", "4a", 0, 0.3278, 0.3187], ["S", "4a", 0, 0.3436, 0.6739], ["S", "4a", 0, 0.4948, 0.9222]], "relaxed_in": "r²SCAN", "starting_structure": "a calculated one from the Alexandria database"}, "values": {"magnetic_order": "antiferromagnetic", "kind_of_order_is_decided_in_this_method": true, "net_moment_μB_per_formula_unit": 0.0, "site_moments_μB": {"Mn": [3.46, -3.46], "S5": [0.08, -0.08]}, "with_spin_orbit": {"sizes_of_spin_moments_μB": {"Mn": 3.46}}, "without_it_on_the_same_k_points": {"sizes_of_spin_moments_μB": {"Mn": 3.46}}, "list_of_orders": [{"order": "parallel spins", "energy_meV_per_magnetic_atom": 0}, {"order": "spins opposed in none of the Mn–Mn pairs at 4.05 Å, none at 6.40 Å and all at 9.06 Å", "energy_meV_per_magnetic_atom": 1.4}, {"order": "spins opposed in none of the Mn–Mn pairs at 4.05 Å, 1/4 at 6.40 Å and all at 9.06 Å", "energy_meV_per_magnetic_atom": 5.0}, {"order": "the ground state's order (spins opposed in all of the Mn–Mn pairs at 4.05 Å, all at 6.40 Å and half at 9.06 Å)", "energy_meV_per_magnetic_atom": 6.4}]}, "ground_state": {"method": "r²SCAN", "program": "dft", "energy_above_hull_meV_per_atom": 50}, "notes_on_the_results": {"notes": ["By their coarse meshes of k-points, the list's energies can be several meV off.", "Spins are opposed in all of the Mn–Mn pairs at 4.08 Å. The spins form alternating (112) layers, 3.3 Å apart.", "This is the lowest state found from ten collinear starts. The list's distances and energies, per Mn, are from rougher runs with fewer k-points, on the structure relaxed from parallel spins. With the two compared states relaxed and with the full k-points, this state lies 17.9 meV per Mn below parallel spins. The list leaves out further states, from +6.9 up.", "This order ends lower than in the list, after a relaxation that shifts atoms by up to 0.09 Å.", "The ground state's band edges weren't searched for again with spin–orbit coupling, so its gap with that may be too wide."]}}